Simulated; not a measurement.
{"formula": "KAgCu2Cl4", "space_group": "I222", "property": "orbital make-up of the electronic states", "method": {"name": "r²SCAN+rVV10, with Löwdin's projections of the states", "program": "our DFT code", "known_error": "In our tests on 61 crystals, our DFT code and VASP agreed within 0.05 eV on a centre and 1 point on a share nine times in ten, but another choice of orbitals often changes a share by 10 to 60% of itself, and typically moves a centre by 0.1 eV, or by 0.3 for an early metal's d and 0.7 for a metal's p."}, "notes": ["Our DFT code projects the states on free atoms' orbitals, made orthogonal by Löwdin's method, and our own script averages over energy, so counts and shares are approximate.", "A shell's centre is the mean energy of the middle 80% of its filled states, over all its element's atoms, and its marks are the means around their 10% and 90% points. Its count includes its share of the bonds, so a formally empty shell has one too.", "Energies are from the valence-band top, and states are counted down to −12 eV, or −17 for K 3p and Cl 3p. A shell may have gaps between its marks, so its centre is a mean and needn't be a level. Weight in a distant band can pull a mark far out, and the centre too.", "The shares of the highest filled and the lowest empty state are means over any states that are degenerate with them. Those within 0.3 eV can differ, since a flatter band nearby can outweigh that state.", "The remaining notes are on the crystal's structure and ground state.", "r²SCAN binds monovalent Cu in halides too weakly against divalent Cu and the metal, by 0.3 to 0.5 eV for each Cu atom in our tests against measurement. So it makes the real CuCl, CuBr and CuI unstable, and halides with less Cu too stable.", "r²SCAN+rVV10 puts Cu's and Ag's filled d levels too high, so such a compound's gap is typically 1 to 2 eV too narrow, and can close."], "caution": "Some of these results are doubtful; see the notes after them.", "structure": {"cell": {"a": 6.685, "b": 7.366, "c": 7.576}, "sites": [["K", "2a", 0, 0, 0], ["Ag", "2c", 0, 0, 0.5], ["Cu", "4j", 0, 0.5, 0.1702], ["Cl", "8k", 0.2456, 0.3152, 0.8097]], "relaxed_in": "r²SCAN+rVV10", "starting_structure": "a calculated one from the Alexandria database"}, "values": {"filled_shells": {"K 3p": {"electrons_per_atom": 6.0, "centre_eV": -13.55, "lower_mark_eV": -13.6, "upper_mark_eV": -13.5}, "Ag 4d": {"electrons_per_atom": 9.9, "centre_eV": -3.01, "lower_mark_eV": -4.8, "upper_mark_eV": -2.0}, "Cu 3d": {"electrons_per_atom": 9.8, "centre_eV": -1.43, "lower_mark_eV": -3.3, "upper_mark_eV": -0.9}, "Cl 3p": {"electrons_per_atom": 5.6, "centre_eV": -4.22, "lower_mark_eV": -5.6, "upper_mark_eV": -1.7}}, "shares_within_0.3_eV_of_the_valence_band_top_percent": {"Cu 3d": 67, "Cl 3p": 22, "Ag 4d": 1, "the rest": 10}, "shares_within_0.3_eV_of_the_conduction_band_bottom_percent": {"Cu 3d": 13, "Cl 3p": 13, "the rest": 74}, "shares_of_the_highest_filled_state_percent": {"Cu 3d": 66, "Cl 3p": 25, "the rest": 9}, "shares_of_the_lowest_empty_state_percent": {"Cu 3d": 15, "Cl 3p": 10, "the rest": 75}}, "ground_state": {"method": "r²SCAN+rVV10", "program": "our DFT code", "energy_above_hull_meV_per_atom": 33, "magnetic_order": "none"}, "notes_on_the_results": {"notes": ["The highest energy at which K 3p holds most of the states is −13.45 eV, and the next band begins 7.00 eV above that.", "The rest of the states lies in shells that aren't named, such as most elements' outer s, or in no orbital, as between the atoms. At the conduction-band bottom it is so large that the named shells are a poor description. Most metals' empty p shells aren't projected on, so their neighbours' counts and shares take in part of that weight."]}, "run_times": {"this_property": ["Our DFT code, r²SCAN+rVV10 single point with density of states (8 atoms, 5×5×5 k-mesh, 11×11×11 k-mesh for the density of states): 25 s on 16 vCPUs (Intel Xeon)."]}}